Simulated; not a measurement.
{"formula": "Cs2Mn3Te4", "space_group": "Ibam", "property": "surface energy and band edges", "of": {"face": "(0 0 1)", "termination": "half a plane of Cs, with 2 Te at 2.28 Å beneath it as cut"}, "method": {"name": "r²SCAN+rVV10 on a slab, with HSE06 for the band edges that are marked so", "program": "dft", "known_error": "Magnets with a gap are untested, and on ten faces of other crystals ionisation energies were on average 0.8 eV too low in r²SCAN and 0.4 eV off in HSE06, and up to 1.7 and 1.1 too low."}, "notes": ["The slab was started in the crystal's magnetic order, and no other was tried at the face.", "The moments are sizes, for each element's outermost atoms, however deep those lie. Each is within a sphere whose radius is about 0.4 of its atom's shortest bond, so a change in that bond at the face changes the value by that alone.", "The cut leaves half of one plane on each side, and a face that ends in a whole plane can have very different values.", "The cut breaks 19.7 Cs–Te (3.89 to 3.93 Å) bonds per nm², for the two new faces together.", "The slab's atoms weren't shaken in DFT, so any distortion that orders the orbitals at the face may have been missed. In our tests with a U on six faces whose ions have a choice of orbitals, shaking lowered two surface energies, by 12 and 23%.", "The slab is bare and stoichiometric. A learned potential (PET-OMat) chose its cut and starting positions, from which r²SCAN+rVV10 relaxed it, with its middle held. A reconstruction may have been missed.", "The remaining notes are on the crystal's structure and ground state.", "Without a U, the gap in r²SCAN+rVV10 of a compound with moments on an open d shell can be several times too narrow.", "With spin–orbit coupling a gap in r²SCAN+rVV10 is usually too narrow, so it needn't be nearer the real one than the gap without.", "r²SCAN+rVV10 can choose the wrong magnetic order, or give one to a crystal that really has none."], "structure": {"cell": {"a": 6.39, "b": 12.702, "c": 15.402}, "sites": [["Cs", "8j", 0.2381, 0.3772, 0], ["Mn", "4a", 0, 0, 0.25], ["Mn", "8g", 0, 0.2552, 0.25], ["Te", "16k", 0.2376, 0.1286, 0.148]], "relaxed_in": "r²SCAN+rVV10", "starting_structure": "a measured one from the Crystallography Open Database", "slab": {"atoms": 54, "thickness_A": 23.1, "surface_cell": {"a": 6.39, "b": 12.7, "gamma": 90.0}}}, "values": {"surface_energy_J_per_m2": 0.34, "ionisation_energy_eV": 2.5, "electron_affinity_eV": 0.49, "ionisation_energy_hse06_eV": 2.91, "electron_affinity_hse06_eV": 0.08, "tensile_surface_stress_averaged_over_directions_N_per_m": -0.2, "outer_atoms_move_out_from_slab_middle_A": {"Cs": -0.42}, "moment_within_spheres_of_topmost_atoms_μB": {"Mn": 4.27}, "their_moment_within_spheres_in_the_crystal_μB": {"Mn": 4.27}}, "ground_state": {"method": "r²SCAN+rVV10", "program": "dft", "energy_above_hull_meV_per_atom": 0, "magnetic_order": "antiferromagnetic"}, "notes_on_the_results": {"notes": ["The values leave out spin–orbit coupling, which takes the crystal's gap from 2.01 to 1.87 eV, and can move both band edges."]}, "run_times": {"this_property": ["The learned potential PET-OMat, first guess at the structure, which DFT may not use (18 atoms): 12 s on 4 vCPUs (AMD EPYC).", "The learned potential PET-OMat, screening and relaxations of candidate slabs, 4 runs: from 65 s (at most 96 atoms, 1 face) to 5.7 min (at most 96 atoms, 15 faces) on 16 vCPUs, summing to 10 min.", "r²SCAN+rVV10 relaxation in a fixed cell, 6 runs (6 k-points, spin-polarised, cell with vacuum): from 90 s (36 atoms, 4 steps) to 5.0 min (54 atoms, 4 steps) on 16 vCPUs (Intel Xeon), summing to 16 min.", "r²SCAN+rVV10 single point, 12 runs (spin-polarised): from 28 s (36 atoms, 2 k-points, cell with vacuum) to 4.2 min (54 atoms, 8 k-points, cell with vacuum) on 16 vCPUs (Intel Xeon), summing to 16 min.", "r²SCAN+rVV10 single point with band energies, 3 runs (54 atoms, 8 k-points, spin-polarised, cell with vacuum): from 4.2 min to 8.8 min (both of those: bands at 14 k-points) on 16 vCPUs (Intel Xeon), summing to 20 min.", "r²SCAN+rVV10 single point with band energies (18 atoms, 16 k-points, bands at 1 k-point, spin-polarised): 59 s on 4 vCPUs (Intel Xeon).", "HSE06 single point with band energies (18 atoms, 16 k-points, bands at 6 k-points, spin-polarised): 4.8 min on 16 vCPUs (Intel Xeon).", "HSE06 single point, 3 runs (36 atoms, spin-polarised, cell with vacuum): from 2.0 min (2 k-points) to 3.8 min (4 k-points) on 16 vCPUs (Intel Xeon), summing to 8.8 min.", "Together these used 20 vCPU-hours.", "These runs were for 3 cuts of its faces together."]}}